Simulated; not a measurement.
{"formula": "Ta5GaB2", "space_group": "I4/mcm", "property": "plasma frequency and Fermi velocity", "method": {"name": "r²SCAN", "program": "The DFT code and BoltzTraP2 26.3.1", "known_error": "In our tests on 28 metals, its plasma frequencies missed the measured ones by 13% in the median and were mostly too high, most of all in the magnets Fe and FeSn, at 1.7 and 2.6 times the measured."}, "notes": ["BoltzTraP2 interpolated the bands from 625 irreducible k-points. The sums over the Fermi surface are at 300 K, without spin–orbit coupling. The plasma frequency is Drude's, unscreened. All electrons are taken to have one mean free path λ, which isn't calculated. Correlations that make electrons heavier are left out."], "values": {"plasma_frequency_eV": 3.05, "rms_fermi_velocity_1e5_m_per_s": 3.53, "resistivity_times_mean_free_path_1e-16_ohm_m2": 19.8, "lowest_plasma_frequency_eV": 2.94, "highest_plasma_frequency_eV": 3.1, "resistivity_times_mean_free_path_along_best_axis_1e-16_ohm_m2": 19.5, "resistivity_times_mean_free_path_along_worst_axis_1e-16_ohm_m2": 20.4}, "structure": {"cell": {"a": 6.257, "c": 11.656}, "sites": [["Ta", "4c", 0, 0, 0], ["Ta", "16l", 0.1675, 0.6675, 0.1356], ["Ga", "4a", 0, 0, 0.25], ["B", "8h", 0.3801, 0.8801, 0]], "relaxed_in": "r²SCAN", "starting_structure": "a calculated one from the Alexandria database"}, "ground_state": {"method": "r²SCAN", "program": "dft", "energy_above_hull_meV_per_atom": 19, "magnetic_order": "none"}, "notes_on_the_results": {"notes": ["The plasma frequency is 3.10 eV in the ab plane and 2.94 along c, with a root mean square of 3.05. On their own k-mesh, these sums have 0.41 states per eV and atom at the Fermi level.", "The resistivity times λ is 19.5 × 10⁻¹⁶ Ω m² in the ab plane and 20.4 along c, with a harmonic mean of 19.8."]}, "run_times": {"this_property": ["r²SCAN single point with band energies, 7 runs (16 atoms, 200 k-points): from 8 s (bands at 46 k-points) to 38 s (bands at 320 k-points) on 16 vCPUs (AMD EPYC), summing to 2.8 min.", "BoltzTraP2, band interpolation and Boltzmann transport, 4 runs (16 atoms, 7 bands): from 3 s (46 irreducible k-points) to 6 s (625 irreducible k-points) on 4 vCPUs (AMD EPYC), summing to 16 s.", "Together these used 45 vCPU-minutes."]}}